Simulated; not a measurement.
{"formula": "NbCuZn", "space_group": "P2_1/m", "property": "electric field gradients and quadrupole couplings", "method": {"name": "r²SCAN", "program": "dft", "known_error": "In our tests on 74 crystals, 83 quadrupole couplings of various elements lay typically 10% from the measured ones, and within 25% four times in five, though small ones can be far off."}, "notes": ["The gradients are for atoms at rest. Vzz is the tensor's principal value of largest size. A coupling is the size of eQVzz/h, for the isotope's tabulated quadrupole moment Q (Stone, IAEA, INDC(NDS)-0833, 2021)."], "caution": "Some of these results are doubtful; see the notes after them.", "structure": {"cell": {"a": 2.707, "b": 4.34, "c": 7.424, "beta": 95}, "sites": [["Nb", "2e", 0.1834, 0.25, 0.109], ["Cu", "2e", 0.7434, 0.25, 0.4459], ["Zn", "2e", 0.3123, 0.25, 0.7372]], "relaxed_in": "r²SCAN", "starting_structure": "a calculated one from the Alexandria database"}, "values": {"sites": {"Nb": {"Vzz_1e21_V_per_m2": 3.62, "asymmetry": 0.28, "isotope": "93Nb", "quadrupole_coupling_size_MHz": 28.0, "highest_NQR_line_MHz": 4.64}, "Cu": {"Vzz_1e21_V_per_m2": 0.49, "asymmetry": 0.12, "Vzz_axis": "along its bonds to Nb and Zn", "isotope": "63Cu", "quadrupole_coupling_size_MHz": 2.59, "highest_NQR_line_MHz": 1.3}, "Zn": {"Vzz_1e21_V_per_m2": 3.81, "asymmetry": 0.15, "isotope": "67Zn", "quadrupole_coupling_size_MHz": 11.2, "highest_NQR_line_MHz": 3.35}}}, "ground_state": {"method": "r²SCAN", "program": "dft", "energy_above_hull_meV_per_atom": 108, "magnetic_order": "none"}, "notes_on_the_results": {"notes": ["By Löwdin's projections, Cu's d orbitals hold 9.77 electrons, and dxy + dx²−y² − (dxz + dyz)/2 − dz² is +0.02, with z along the axis of Vzz. These counts move charge from anions to cations, so they compare only between sites with like neighbours, and to about 0.03 electron. A positive imbalance makes Vzz more positive, but uneven p orbitals, which aren't counted, often outweigh it.", "At Nb and Zn, a coarser mesh of k-points may change the gradient by up to a quarter, or by 0.04 × 10²¹ V/m² where it is small."]}, "run_times": {"this_property": ["r²SCAN single point with electric field gradients, 2 runs (6 atoms): 29 s (2,128 k-points) and 41 s (4,576 k-points) on 16 vCPUs (Intel Xeon).", "r²SCAN single point (6 atoms, 1,040 k-points): 57 s on 4 vCPUs (Intel Xeon).", "Together these used 22 vCPU-minutes."]}}